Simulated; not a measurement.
{"formula": "Rb3MgNi2F9", "space_group": "P-3m1", "property": "effective masses", "method": {"name": "r²SCAN+U without spin–orbit coupling or phonons, as the bare bands' conductivity masses, averaged over each edge's carriers at 300 K", "program": "The DFT code and BoltzTraP2 26.3.1"}, "notes": ["A carrier's mass is the harmonic mean over directions.", "The distance to the next band is the least at one k-point, among the states within 0.1 eV of the edge.", "The moments are held in their order, which a real crystal may have lost at 300 K. Another order, even of nearly the same energy, can halve or double a heavy mass.", "Values are capped at 50 mₑ. A heavier mass is only rough, and the interpolation's noise can make it far too light.", "These masses can depend strongly on the U, and with the same U two codes differed by a quarter in one of our tests. Real carriers in such a crystal may hop as small polarons, which are left out.", "The remaining notes are on the crystal's structure and ground state.", "In our tests on five chlorides and bromides, the gap in r²SCAN with a U was up to 1.5 eV too narrow. We have tested no fluoride, whose gap may be several eV too narrow.", "r²SCAN+U can choose the wrong magnetic order, or give one to a crystal that really has none."], "caution": "Some of these results are doubtful; see the notes after them.", "structure": {"cell": {"a": 5.756, "c": 7.051}, "sites": [["Rb", "1a", 0, 0, 0], ["Rb", "2d", "1/3", "2/3", 0.3307], ["Mg", "1b", 0, 0, 0.5], ["Ni", "2d", "1/3", "2/3", 0.8305], ["F", "3e", 0.5, 0, 0], ["F", "6i", 0.1658, 0.8342, 0.665]], "relaxed_in": "r²SCAN+U (U = 2.4 eV on Ni)", "starting_structure": "a calculated one from the Alexandria database"}, "values": {"electron_mass_mₑ": 10, "electron_masses_by_direction_mₑ": {"in the ab plane": 7.5, "along c": 44}, "electron_density_of_states_mass_mₑ": 14, "effective_density_of_conduction_states_at_300_K_per_cm3": 1.3e+21, "conduction_bottom_at": "L", "distance_to_the_next_conduction_band_of_its_spin_eV": 0.06, "hole_mass_mₑ": "over 50", "hole_masses_by_direction_mₑ": {"in the ab plane": 49, "along c": "over 50"}, "hole_density_of_states_mass_mₑ": 45, "effective_density_of_valence_states_at_300_K_per_cm3": 7.7e+21, "valence_top_at": "L", "distance_to_the_next_valence_band_of_its_spin_eV": 0.0}, "ground_state": {"method": "r²SCAN+U", "program": "dft", "energy_above_hull_meV_per_atom": 1, "magnetic_order": "antiferromagnetic"}, "notes_on_the_results": {"notes": ["Holes, whose edge lies at L: 48.6 mₑ in the ab plane and 77 along c, with a harmonic mean of 55. Their density-of-states mass, with all bands and valleys, is 45.4 mₑ. At the edge's own wavevector, the next band of its spin lies 0.01 eV lower. Among the states within 0.1 eV of the edge, that vertical distance falls to zero."], "on_the_method": {"known_error": "We have no test on magnets or on bands as narrow as its electrons' and holes', whose masses depend strongly on the functional and the U, and whose real carriers often hop as small polarons."}}, "run_times": {"this_property": ["r²SCAN+U single point with band energies, 4 runs (15 atoms, 243 k-points, spin-polarised): from 19 s (bands at 38 k-points) to 76 s (bands at 320 k-points) on 16 vCPUs, summing to 3.2 min.", "BoltzTraP2, band interpolation and Boltzmann transport (15 atoms, 14 bands, 183 irreducible k-points): 6 s on 4 vCPUs (AMD EPYC).", "Together these used 52 vCPU-minutes."]}}